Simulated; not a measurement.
{"film": "hydrogenated amorphous silicon carbide (SiC:H) with 42% H", "guest": "Pt", "charge": "0", "method": "Plane-wave PAW DFT in our DFT code, at Γ, in fixed periodic cells with one added atom of the guest. Many starts were proposed by a learned potential, and r²SCAN found every structure here, with a cutoff of 330 eV, coarse grids and a held total spin. Energies are single points at those structures, with a free spin and the program's search for lower electronic states, in r²SCAN, r²SCAN+rVV10 and PBEsol at 570 eV, and in HSE06 and DD-PBE0 at 510 eV. (The cutoffs are smooth, and the program's warnings quote their upper ends, 10% higher.) Another method may prefer another site, spin or path than r²SCAN's. DD-PBE0 is PBE0 with 1/ε∞ of exact exchange, here 0.24. A full shell with a wide gap was tested for a magnetic state only in r²SCAN. There is no spin–orbit coupling, and no thermal or zero-point term. A cell's highest filled and lowest empty Kohn–Sham levels are given where they lie at the guest, shifted for its images, which can put them outside the gap.", "cells": "The film is modelled by 5 periodic cells, with no surface, which were chosen from 12 for a low energy and a wide gap. Each was built from chosen groups, with no dangling bond, by Wooten, Winer and Weaire's bond switching on our own rough springs, at a chosen 1.95 g/cm³, so its chemistry is assumed, and a deposited film has more defects. The learned potential PET-MAD-S 1.6 then relaxed each, with or without a brief anneal, and kept whichever of 70 or more local disturbances lowered it, and r²SCAN+rVV10 relaxed it to zero stress. This record uses 3 of them.", "check_against_measurements": "This film and charge haven't been checked. In the method's main check, which it missed, singly charged ions' barriers in SiO₂ and As₂Se₃ were about a quarter too low. Six looser comparisons were from 56% too low to 31% too high, and four disputed or doubtful measurements were missed by factors of 2 to 9.", "known_errors": "Cells' barriers scatter by a median 21% of their mean. A missed chain leaves a barrier too high, and a missed site too low. Searched twice as hard from another seed, 11 barriers under 2.8 eV moved by a mean of 7% (37% at worst). Higher ones are usually too high: 11 moved by a mean of 12% (39% at worst), mostly downwards. The RPA, at r²SCAN's structures, differed from 113 full shells' barriers by a mean of 4%, and VASP's r²SCAN from 14 barriers by 1%. In cells four times as large, 9 barriers at charge +1 moved by a mean of 1.4%, and 3 other saddles weren't found again. Real films have rarer and deeper traps, and other defects, than a few small cells do.", "film_alone": {"atoms_in_a_cell": {"Si": 40, "C": 44, "H": 60}, "density_g_per_cm3": 1.98, "r²SCAN_permittivity_at_Γ_as_a_median_of_three_cells": {"static": 5.76, "optical": 4.25}, "gap_at_Γ_eV": {"r²SCAN": 3.09, "r²SCAN+rVV10": 3.06, "PBEsol": 2.67, "HSE06": 3.7, "DD-PBE0": 4.37}}, "definitions": "A cell's barrier is the highest top on the lowest chain of hops found that takes the guest from its lowest site to a site at least 10 Å away, and counts from the lowest site. The search, in r²SCAN, pulled the guest from the low sites in many directions, ran elastic bands between some of them, converged the saddles that mattered, and relaxed to both sides of each. The other methods were run only at the first site and r²SCAN's one or two highest tops, so they can miss their own highest. It's that atom's own barrier, with no field and no other defect. The charge is the whole cell's, and the barrier has no correction for its images. The film's strain energy is that of its atoms as they stand, with the guest taken away, over the untouched film. Its lasting change compares the last site with the first, each emptied and relaxed. Two of the film's atoms count as bonded up to 0.33 Å over their covalent radii's sum, unless both are Si, Ge, B or P and they share two or more N, O or C neighbours. A bond is listed as broken or made only if their distance also changes by over 0.5 Å, and a metal's contacts with metals, Si or Ge aren't listed.", "this_charge's_mean_energy_over_the_stablest_at_mid-gap_eV": {"r²SCAN": 0.0, "HSE06": 0.0}, "methods_spread_percent_of_r²SCAN's": 11, "methods_agree_on_the_cells'_order": false, "by_cell": {"cell 1": {"search": "3 paths that a learned potential proposed, 158 pulls (30 of them drawing together atoms of the film that had lost a bond) and 12 bands met 74 sites and 15 converged saddles, in 7,546 force calls, of which the last 3,985 gained little or nothing.", "r²SCAN": {"lowest_site": {"film's_bonds_changed": {"broken": {"Si–H": 1}}, "neighbours_Å": "H 1.64, H 1.88, Si 2.27, Si 2.42", "cell's_moment_μB": 0, "film's_strain_energy_eV": 3.67, "atoms_within_3.6_Å_of_the_guest_xyz": "H 0.22 0.05 1.62; H 0.91 -1.57 -0.50; Si 0.45 -1.04 -1.95; Si -0.02 2.27 0.07; H -0.80 -2.17 0.46; Si -1.45 1.07 -1.62; H 2.23 -0.12 0.98; H -2.48 1.03 0.59; C -2.80 0.71 -0.40; C 3.08 0.55 0.95; C 1.66 2.72 -0.76; C -0.85 2.86 -1.60; C -1.05 -3.24 0.54; Si 3.07 1.55 -0.61; H -1.78 2.43 1.80; C -0.84 2.97 1.70"}, "highest_top": {"distance_from_the_lowest_site_Å": 2.4, "film's_bonds_changed_since_then": "none", "neighbours_Å": "H 1.61, H 2.13, C 2.52", "cell's_moment_μB": 0, "highest_filled_level": {"over_the_film's_valence_edge_eV": 0.41, "share_on_the_guest": 0.59}, "film's_strain_energy_eV": 1.66, "atoms_within_3.6_Å_of_the_guest_xyz": "H 1.19 0.11 -1.08; H -1.29 0.54 -1.61; C -1.56 -0.58 1.89; H 0.61 2.39 0.54; H -0.89 2.37 -0.30; Si 0.93 1.82 -1.84; C 0.12 2.78 -0.35; H 0.88 1.35 2.51; H 0.34 -2.48 -1.74; H 0.88 -2.74 1.12; C -1.65 0.27 -2.63; Si -1.51 1.17 2.53; Si -2.81 -1.34 0.73; H -2.05 2.04 1.48; Si -0.49 -1.83 2.78; C -2.32 -2.32 -0.74; H 2.63 0.98 1.92; C -0.06 -3.17 1.50"}, "hops": [{"top_eV": 2.04, "neighbours_at_the_top_Å": "H 1.52, Si 2.28", "next_site_eV": 1.26, "neighbours_there_Å": "H 1.56, H 2.10, Si 2.23", "guest_moves_Å": 2.0, "film's_largest_move_Å": 0.7, "lesser_sites_passed": 1}, {"top_eV": 2.76, "neighbours_at_the_top_Å": "H 1.61, H 2.13, C 2.52", "next_site_eV": 2.17, "neighbours_there_Å": "H 1.85, C 2.11, H 2.18, Si 2.31", "guest_moves_Å": 1.9, "film's_largest_move_Å": 1.9}, {"top_eV": 2.69, "neighbours_at_the_top_Å": "H 1.76, H 1.95, H 2.07, C 2.25, Si 2.59", "next_site_eV": 0.83, "neighbours_there_Å": "H 1.57, H 1.74, H 2.23, Si 2.30", "guest_moves_Å": 3.0, "film's_largest_move_Å": 1.6, "lesser_sites_passed": 2}, {"top_eV": 1.16, "neighbours_at_the_top_Å": "H 1.53, H 2.21, Si 2.24", "next_site_eV": 0.97, "neighbours_there_Å": "H 1.53, H 2.08, H 2.14, Si 2.27", "guest_moves_Å": 1.6, "film's_largest_move_Å": 1.4, "lesser_sites_passed": 1}, {"top_eV": 1.92, "neighbours_at_the_top_Å": "H 1.67, H 1.67", "next_site_eV": 1.11, "neighbours_there_Å": "H 1.54, H 1.88, Si 2.75", "guest_moves_Å": 4.2, "film's_largest_move_Å": 1.4, "lesser_sites_passed": 1}], "film's_bonds_changed_at_the_end": {"made": {"Si–H": 1}}, "lasting_change_in_the_film_eV": 0.0}}, "cell 2": {"search": "2 paths that a learned potential proposed, 166 pulls (2 of them drawing together atoms of the film that had lost a bond) and 30 bands met 91 sites and 11 converged saddles, in 7,614 force calls, of which the last 3,846 gained little or nothing.", "r²SCAN": {"lowest_site": {"film's_bonds_changed": {"broken": {"Si–Si": 1, "Si–C": 1}}, "neighbours_Å": "C 2.07, Si 2.31, Si 2.33, Si 2.34", "cell's_moment_μB": 0, "film's_strain_energy_eV": 4.2, "atoms_within_3.6_Å_of_the_guest_xyz": "C -0.98 1.05 -1.49; Si -0.18 1.83 1.40; Si -1.82 -1.19 0.86; Si 0.87 -1.58 1.50; H 0.45 -2.23 -0.76; H -0.26 1.76 -1.92; H 2.27 0.85 -1.26; Si -2.32 1.84 -0.49; C -0.81 -2.46 1.72; H 2.08 2.43 -0.61; Si -1.76 0.09 -2.78; H 1.84 -2.58 0.96; H 3.09 0.52 1.12; C 0.05 -3.22 -1.04; C -1.31 3.10 0.51; H 3.30 -0.37 -1.14; C 1.69 -0.86 2.97; C 2.75 1.83 -1.24; C 1.44 2.26 2.33; H 0.45 3.22 -1.49"}, "highest_top": {"distance_from_the_lowest_site_Å": 1.6, "film's_bonds_changed_since_then": {"made": {"Si–Si": 1, "Si–C": 1}}, "neighbours_Å": "H 1.69, H 1.79, H 1.96, H 2.22, H 2.25, Si 2.63", "cell's_moment_μB": 0, "film's_strain_energy_eV": 1.0, "atoms_within_3.6_Å_of_the_guest_xyz": "H -0.04 -1.63 0.41; H 0.33 1.59 -0.76; H -1.88 0.11 -0.56; H 1.69 -1.03 -1.02; H 1.36 0.36 -1.76; C 1.35 1.33 -1.26; Si -1.01 -1.22 1.71; H 1.80 0.19 1.59; Si -1.57 1.23 1.71; C -2.94 -0.19 -0.63; H -0.79 -2.82 -0.75; H -1.36 2.29 -1.49; Si 1.12 0.35 2.89; C 2.55 -1.64 -1.25; C -0.01 1.87 2.74; C 0.13 -1.20 3.13; Si 2.91 1.72 -0.20; H 2.70 -1.75 1.42"}, "hops": [{"top_eV": 2.74, "neighbours_at_the_top_Å": "H 1.69, H 1.79, H 1.96, H 2.22, H 2.25, Si 2.63", "next_site_eV": 1.89, "neighbours_there_Å": "H 1.58, H 1.65, H 1.73, Si 2.35", "guest_moves_Å": 3.2, "film's_largest_move_Å": 1.7, "lesser_sites_passed": 3}, {"top_eV": 2.33, "neighbours_at_the_top_Å": "H 1.59, H 1.63, H 1.71, Si 2.33", "next_site_eV": 1.35, "neighbours_there_Å": "H 1.58, H 1.75, H 2.10, Si 2.23", "guest_moves_Å": 0.8, "film's_largest_move_Å": 2.2}, {"top_eV": 2.22, "neighbours_at_the_top_Å": "H 1.55, H 2.07, H 2.12, H 2.22, Si 2.22", "next_site_eV": 0.99, "neighbours_there_Å": "H 1.60, H 1.67, H 1.97, Si 2.31", "guest_moves_Å": 1.6, "film's_largest_move_Å": 0.5}, {"top_eV": 2.52, "neighbours_at_the_top_Å": "H 1.55, H 1.82, Si 2.25, H 2.27, Si 2.54", "next_site_eV": 1.79, "neighbours_there_Å": "H 1.54, H 1.87, H 1.94, Si 2.30, Si 2.35", "guest_moves_Å": 1.4, "film's_largest_move_Å": 1.8, "lesser_sites_passed": 1}, {"top_eV": 2.25, "neighbours_at_the_top_Å": "H 1.54, H 1.91, Si 2.24, Si 2.26", "next_site_eV": 1.85, "neighbours_there_Å": "H 1.58, H 1.97, Si 2.20, Si 2.21, C 2.34", "guest_moves_Å": 1.0, "film's_largest_move_Å": 1.8}, {"top_eV": 2.4, "neighbours_at_the_top_Å": "H 1.99, C 2.01, Si 2.20, H 2.20", "next_site_eV": 1.59, "neighbours_there_Å": "H 1.80, C 2.04, Si 2.24", "guest_moves_Å": 2.8, "film's_largest_move_Å": 1.8, "lesser_sites_passed": 3}], "film's_bonds_changed_at_the_end": {"broken": {"Si–C": 1}, "made": {"Si–Si": 1, "Si–C": 1}}, "lasting_change_in_the_film_eV": 0.0}}, "cell 3": {"search": "10 paths that a learned potential proposed, 495 pulls (197 of them drawing together atoms of the film that had lost a bond) and 24 bands met 296 sites and 92 converged saddles, in 29,611 force calls, of which the last 7,932 gained little or nothing.", "r²SCAN": {"lowest_site": {"film's_bonds_changed": {"broken": {"Si–C": 3}, "made": {"Si–C": 1, "C–C": 1}}, "neighbours_Å": "H 1.71, Si 2.27, Si 2.29", "cell's_moment_μB": 0, "film's_strain_energy_eV": 2.02, "atoms_within_3.6_Å_of_the_guest_xyz": "H -1.47 -0.86 0.11; Si 0.81 0.11 2.12; Si 1.71 1.21 -0.92; Si -2.06 -0.18 1.48; H 0.63 -2.13 -1.29; H -0.34 -2.03 1.56; H -1.10 -2.51 -1.18; H -2.44 0.25 -1.71; H 2.04 0.55 -2.24; C -0.90 0.30 2.92; H -0.40 0.92 -2.92; H 1.42 -1.14 2.56; C -0.10 -2.95 -1.26; H 3.09 -0.61 1.05; Si -2.07 2.71 0.69; Si 0.59 3.22 -1.28; C 0.10 -2.97 1.89; C -3.22 1.17 1.01; H 2.56 -1.54 -1.99; H 1.14 -2.71 2.06"}, "highest_top": {"distance_from_the_lowest_site_Å": 3.6, "film's_bonds_changed_since_then": {"broken": {"Si–C": 1, "Si–H": 1, "C–C": 1}, "made": {"Si–C": 3}}, "neighbours_Å": "H 1.61, H 1.62, H 2.17, Si 2.46", "cell's_moment_μB": 0, "film's_strain_energy_eV": 5.03, "atoms_within_3.6_Å_of_the_guest_xyz": "H 0.76 1.20 -0.75; H -0.80 -1.40 -0.19; H -0.50 -0.62 2.02; C -0.80 0.44 2.14; H 2.16 0.09 -0.99; Si 0.31 1.92 1.50; Si -0.23 -1.41 -2.05; H 2.14 0.19 1.52; H -1.85 0.54 1.84; H -2.23 1.23 -1.00; H 0.30 0.83 -3.08; H -0.09 -2.74 1.68; H 0.16 2.71 -1.72; C 2.99 -0.59 -1.11; C -0.24 -0.05 -3.43; C 2.85 -0.51 1.97"}, "hops": [{"top_eV": 1.94, "neighbours_at_the_top_Å": "H 1.75, H 1.86, Si 2.29", "next_site_eV": 0.38, "neighbours_there_Å": "H 1.57, H 1.75, H 2.22, Si 2.31, Si 2.34", "guest_moves_Å": 0.6, "film's_largest_move_Å": 2.7}, {"top_eV": 1.73, "top_is": "the highest point of a pull or a band, as no saddle converged", "neighbours_at_the_top_Å": "H 1.63, H 2.18, Si 2.31", "next_site_eV": 0.34, "neighbours_there_Å": "H 1.88, Si 2.29, Si 2.33, Si 2.42", "guest_moves_Å": 1.5, "film's_largest_move_Å": 1.1}, {"top_eV": 1.28, "neighbours_at_the_top_Å": "H 1.60, H 1.67, H 2.19, Si 2.33, Si 2.39", "next_site_eV": 0.55, "neighbours_there_Å": "H 1.59, H 1.69, H 1.75, Si 2.39", "guest_moves_Å": 1.4, "film's_largest_move_Å": 2.7, "lesser_sites_passed": 4}, {"neighbours_at_the_top_Å": "H 1.61, H 1.62, H 2.17, Si 2.46", "next_site_eV": 1.5, "neighbours_there_Å": "H 1.53, H 1.95, H 2.08, Si 2.23", "guest_moves_Å": 3.7, "film's_largest_move_Å": 1.7, "lesser_sites_passed": 2}, {"top_eV": 2.19, "neighbours_at_the_top_Å": "H 1.65, H 1.69, H 2.26, Si 2.31", "next_site_eV": 1.17, "neighbours_there_Å": "H 1.56, H 1.79, H 1.89, Si 2.29", "guest_moves_Å": 4.8, "film's_largest_move_Å": 1.4, "lesser_sites_passed": 5}, {"top_eV": 2.25, "neighbours_at_the_top_Å": "H 1.50, H 2.15, Si 2.25", "next_site_eV": 1.16, "neighbours_there_Å": "H 1.56, H 1.80, Si 2.28", "guest_moves_Å": 3.3, "film's_largest_move_Å": 2.0, "lesser_sites_passed": 1}], "film's_bonds_changed_at_the_end": {"broken": {"Si–C": 1, "Si–H": 1, "C–C": 1}, "made": {"Si–C": 3}}, "lasting_change_in_the_film_eV": 0.5}}}, "run_times": ["further relaxations at one charge, in r²SCAN at the searches' cutoff, in our DFT code, 3 runs (145 atoms): 76 to 85 s each on one H100.", "a stretch of the search for hops, in r²SCAN at the searches' cutoff, in our DFT code, 7 runs (145 atoms): 339 to 1,772 s each on one H100.", "searches for saddles and their ends with a learned potential, and not DFT, 6 runs (145 atoms): 190 to 464 s each on one shared H100.", "saddles from proposed paths, in r²SCAN at the searches' cutoff, in our DFT code, 3 runs (145 atoms): 62 to 176 s each on one H100.", "bands that could complete a lower chain, in r²SCAN at the searches' cutoff, in our DFT code, 4 runs (145 atoms): 38 to 87 s each on one H100.", "single points in r²SCAN, with the search for lower states, in our DFT code, 10 runs (144 to 145 atoms): 56 to 582 s each on 8 vCPUs (AMD EPYC 9755).", "single points in r²SCAN, then r²SCAN+rVV10, then PBEsol, with the search for lower states, in our DFT code, 7 runs (145 atoms): 130 to 264 s each on 8 vCPUs (AMD EPYC 9755).", "single points in HSE06, then DD-PBE0, with the search for lower states, in our DFT code, 7 runs (145 atoms): 26 to 34 s each on one H100.", "relaxations of the film with the guest taken out, in r²SCAN at the searches' cutoff, in our DFT code, 3 runs (144 atoms): 205 to 255 s each on 4 vCPUs (AMD EPYC 9755)."]}